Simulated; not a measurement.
{"formula": "LiCaAcSe3", "space_group": "P2_1/m", "property": "refractive index and optical absorption", "method": {"name": "r²SCAN+rVV10 by independent particles, moved to HSE06's gap, without excitons, local fields, phonons or spin–orbit coupling", "program": "dft", "known_error": "In our tests on 54 crystals with direct gaps over 1.2 eV, it missed the refractive index measured below the gap by 3% on average, while Abbe numbers were about a quarter too high, and absorption near the edge was often only half the measured."}, "notes": ["The onsets share the error of HSE06's gap. In our tests on 150 semiconductors to which it gave 1 to 4 eV, HSE06 missed the measured gap by 0.3 eV on average, and was up to about 1 eV too narrow in ionic ones.", "The remaining notes are on the crystal's structure and ground state.", "The gap in r²SCAN+rVV10 is typically 20 to 30% too narrow, by our tests."], "caution": "Some of these results are doubtful; see the notes after them.", "values": {"refractive_index_at_long_wavelengths": 2.34, "electronic_permittivity": 5.47, "refractive_index_at_589_nm": 2.47, "refractive_index_at_589_nm_by_polarisation": {"at 45° from a": 2.41, "at 32° from c": 2.49, "along b": 2.51}, "birefringence_at_long_wavelengths": 0.078, "birefringence_at_589_nm": 0.097, "abbe_number": null, "onset_of_direct_absorption_at_1_per_μm_eV": 3.03, "onset_above_band_gap_eV": 0.77, "onset_of_direct_absorption_at_10_per_μm_eV": 3.68, "direct_absorption_at_589_nm_per_μm": 0, "efficiency_of_an_ideal_solar_cell_0.5_μm_thick_by_direct_absorption_percent": 5.0}, "structure": {"cell": {"a": 8.622, "b": 4.207, "c": 9.07, "beta": 103.13}, "sites": [["Li", "2e", 0.0913, 0.25, 0.0923], ["Ca", "2e", 0.6627, 0.25, 0.6617], ["Ac", "2e", 0.1854, 0.25, 0.7332], ["Se", "2e", 0.1005, 0.25, 0.369], ["Se", "2e", 0.5723, 0.25, 0.3307], ["Se", "2e", 0.7914, 0.25, 0.9953]], "relaxed_in": "r²SCAN+rVV10", "starting_structure": "a calculated one from the Alexandria database"}, "ground_state": {"method": "r²SCAN+rVV10", "program": "dft", "energy_above_hull_meV_per_atom": 41, "magnetic_order": "none"}, "notes_on_the_results": {"notes": ["Every transition is moved up by 0.40 eV, which makes the least direct gap 2.35 eV, as in HSE06. The band gap in HSE06 is 2.26 eV, and without phonons nothing is absorbed between the two.", "The transition across r²SCAN+rVV10's least direct gap, at Γ, is forbidden or nearly so: its Kane energy 2|p|²/m is under 0.01 eV. The first transition at that point whose mean Kane energy is 1 eV or more lies 0.91 eV higher.", "Direct absorption that is under 1 per μm, but can still matter in a thick piece, begins at the least direct gap of 2.35 eV.", "Some polarisation reaches 1 per μm at 2.96 eV, and at 3.12 eV all of them do, a spread of 0.16 eV. The first polarisation lies along b and the last at 26° from a, 90° apart.", "Up to 9 eV, the mean ε₂, smoothed by 0.1 eV, has a peak of 10 at 6.2 eV.", "The mean index rises by 0.1200 from 656 to 486 nm, for an Abbe number of 12.3, which doesn't count, since the crystal absorbs at or near those wavelengths.", "Sunlight (AM1.5G) offers 9.5 mA/cm² above the band gap of 2.26 eV, of which a film 500 nm thick on a mirror, with no reflection at its front, absorbs 2.8 by direct transitions. With only the radiative loss of a perfect absorber with that gap, a film's efficiency would be 5.0%.", "Spin–orbit coupling, which is left out, narrows the least direct gap by 0.11 eV, and may move the onsets by as much."]}, "run_times": {"this_property": ["HSE06 single point with band energies (12 atoms, 36 k-points, bands at 3 k-points): 26 s on 32 vCPUs (Intel Xeon).", "r²SCAN+rVV10 single point with independent-particle optics, 2 runs (12 atoms, 48 k-points): 90 s (1 k-point for the optics, 56 empty bands) and 26 min (92 empty bands, k·p interpolation between the k-points) on 4 vCPUs (Intel Xeon).", "Together these used 2.0 vCPU-hours."]}}